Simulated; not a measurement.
{"subject": "a clean grain boundary", "material": "MgO (rock salt)", "boundary": "Σ3 (22-1)/(001)[1-10] asymmetric tilt boundary", "method": "Plane-wave PAW DFT in our DFT code, at 0 K, without vibrations or spin–orbit coupling. The cell is a periodic bicrystal of 188 atoms, with two equivalent boundaries about 17 Å apart. r²SCAN relaxed its atoms (to 0.01 eV/Å, from a shaken start in place of the program's test for saddles) and its third vector, with the other two held at r²SCAN's bulk lattice. The boundary's energy is the bicrystal's excess over the perfect crystal, on the same k-points in the plane. The work of separation is the energy to part one boundary into two faces in the same repeat, so it has no plastic work and no larger reconstruction. The faces are as the cut leaves them, and may keep part of the boundary. r²SCAN relaxed the faces on a coarser mesh, and their energy is on the bicrystal's. The values in HSE06 and PBEsol are single points on r²SCAN's structures, scaled evenly to each method's own bulk volume. The bicrystal's mesh has 8 k-points (6 in HSE06), a Gaussian smearing of 0.01 eV is extrapolated to none, and the smooth cutoff's middle is 540 eV in r²SCAN, 510 eV in HSE06 and 510 eV in PBEsol. The search for lower electronic states was on for these energies.", "search": "Potentials only proposed the structures. 3,818 trials, many with annealing, varied the grains' slide and the boundary's number of atoms, in repeats of up to 2 coincidence cells, at the crystal's own composition. Most ran on the learned potential NEP89, and the learned potential PET-MAD ranked the best. The first two searches, which were independent, ended on the same energy. r²SCAN relaxed 4 candidates, and this is the lowest that ended soundly, or the simplest within 0.003 J/m² plus 0.7% of it. The cut is the weakest that the potential found among 108 flat and wavy ones.", "lab_check": "Too few measurements could be compared to pass or fail our energies of oxides' boundaries. The mean error of r²SCAN was 0.83 J/m² for 2 loosely measured polycrystals, MgO and Al₂O₃ (45% of their size). Two or three ordered boundaries stood for each.", "our_tests": "These are of samples from all our crystals. Of 62 boundaries searched again, about three times as long and from other seeds, 4 fell by 3 to 5% in energy and no other by over 1%. In 30, grains 1.7 times as thick changed the energy by 1.3% on average (at most 6.5%), and the excess volume by 0.03 Å (10% of its mean). Relaxing 13 again, with no symmetry and the program's own tolerances and test for saddles, left 12 within 0.5%, while one grain of the other transformed. On six, VASP's r²SCAN was within 3% of our DFT code's in the work of separation, and in the energy within 4%, or 0.003 J/m² for a twin of 0.02.", "doubts": ["Its work of separation is an upper bound, as a larger repeat or a further search may find a weaker cut."], "geometry": {"disorientation_deg": 60.0, "lower_grain's_directions": {"x": "[1-10]", "y": "[-1-1-4]"}, "r²SCAN_lattice_constants_A": [4.204, 4.204, 4.204], "in_series": ["the misorientation of the (111) twin, on other planes through [1-10], at 54.7° (the plane's inclination to (111))"]}, "boundary_energy_J_m2": {"r²SCAN": 2.45, "HSE06": 2.361, "PBEsol": 2.311}, "work_of_separation_J_m2": {"r²SCAN": 1.2, "HSE06": 1.04, "PBEsol": 1.11}, "agreement": "The methods agree on the sign of the boundary's energy, and span 6% of r²SCAN's value. The methods agree on the sign of the work of separation, and span 13% of r²SCAN's value.", "r²SCAN_plain_faces": {"about": "r²SCAN relaxed the perfect crystal's slab, 14 Å thick or more and in its smallest repeat, at the flat cut on this plane that the potential found weakest. Where the grains' planes differ, it's the mean of their two slabs. Those faces may be polar, and then lie far above the reconstructed ones that a real crystal would have. The work to those faces is the work of that cleaving less the boundary's energy.", "work_of_cleaving_the_perfect_crystal_J_m2": 4.43, "work_of_separation_to_those_faces_J_m2": 1.98}, "r²SCAN_form": {"about": "A bond joins unlike atoms within 2.63 Å, so any between like atoms go uncounted. An atom is disturbed if its nearest shells, of twelve or more atoms, lie, as a root mean square, over a tenth of the shortest bond from their places in either grain. A hole's radius is the distance from its middle to the nearest nucleus. Counts are for one boundary.", "excess_volume_A3_per_A2": 0.91, "repeat_in_coincidence_cells": 2, "repeat's_area_A2": 53.0, "the_boundary's_plane_is": "no mirror or glide plane", "disturbed_atoms_per_nm2": 64.1, "net_bonds_missing_per_nm2": 24.5, "bonds_cut_in_separation_per_nm2": 13.2, "shortest_distances_A": {"bicrystal": {"Mg–Mg": 2.53, "Mg–O": 1.92, "O–O": 2.8}, "bulk": {"Mg–Mg": 2.97, "Mg–O": 2.1, "O–O": 2.97}}, "roomiest_hole's_radius_A": {"bicrystal": 2.56, "bulk": 1.82}}, "r²SCAN_sites": {"about": "The 12 most disturbed of the boundary's unlike sites, and then the bulk's.", "columns": ["element", "height_over_the_boundary_A", "in_each_repeat", "bonds", "shortest_bond_A", "mean_bond_A", "voronoi_volume_A3", "bader_charge_e"], "rows": [["Mg", 0.55, 1, 5, 2.05, 2.11, 11.0, 1.75], ["O", -0.36, 1, 5, 1.92, 2.01, 10.3, -1.73], ["Mg", -0.4, 2, 4, 1.92, 1.95, 11.1, 1.71], ["Mg", -1.08, 1, 4, 1.92, 1.98, 12.3, 1.73], ["Mg", 1.79, 1, 5, 2.04, 2.08, 12.6, 1.74], ["O", 1.72, 2, 5, 2.04, 2.07, 11.0, -1.73], ["Mg", 1.73, 1, 5, 2.05, 2.12, 11.3, 1.75], ["Mg", 1.68, 1, 6, 2.07, 2.11, 9.3, 1.74], ["O", 1.52, 2, 5, 1.92, 2.12, 11.1, -1.74], ["O", -1.0, 2, 5, 1.93, 2.06, 10.7, -1.73], ["Mg", -1.69, 2, 5, 2.0, 2.05, 11.7, 1.73], ["Mg", 1.87, 1, 5, 1.97, 2.06, 10.5, 1.73], ["Mg", "bulk", null, 6, 2.1, 2.1, 9.3, 1.74], ["O", "bulk", null, 6, 2.1, 2.1, 9.3, -1.74]]}, "band_edges_eV": {"about": "The bicrystal's levels are of its sampled k-points alone, which can miss their extremes by tenths of an eV, and a level within about 0.05 eV of an edge can't be told from it. The grains' edges are the perfect crystal's, aligned by the potentials at the atoms in their middles, and where the grains differ, the edge nearer to midgap is taken, and their offset alone narrows the cell's gap. A level beyond its edge, or a gap wider than the crystal's, comes from that sampling or the thin grains, and means only that no level was found in the gap there.", "r²SCAN": {"gap": 3.69, "the_perfect_crystal's_gap": 5.69, "highest_filled_level_over_the_valence_edge": -0.03, "lowest_empty_level_over_the_conduction_edge": -1.31, "upper_grain's_edges_over_the_lower's": 0.73}, "HSE06": {"gap": 4.59, "the_perfect_crystal's_gap": 6.55, "highest_filled_level_over_the_valence_edge": -0.05, "lowest_empty_level_over_the_conduction_edge": -1.25, "upper_grain's_edges_over_the_lower's": 0.76}, "PBEsol": {"gap": 3.01, "the_perfect_crystal's_gap": 4.62, "highest_filled_level_over_the_valence_edge": -0.04, "lowest_empty_level_over_the_conduction_edge": -0.98, "upper_grain's_edges_over_the_lower's": 0.66}}, "r²SCAN_other_forms": [{"repeat_in_coincidence_cells": 1, "boundary_energy_J_m2": 2.494, "excess_volume_A3_per_A2": 0.71}, {"repeat_in_coincidence_cells": 1, "boundary_energy_J_m2": 2.585, "excess_volume_A3_per_A2": 0.72}], "r²SCAN_structure": {"about": "The relaxed bicrystal, in Cartesian Å. One boundary lies at z = 17.38, and the other at about 1.", "cell": [[5.945, 0.0, 0.0], [0.0, 8.918, 0.0], [-2.971, 3.129, 34.756]], "atoms": ["Mg 2.23 8.87 0.27", "O 2.23 1.79 1.18", "Mg 3.75 6.40 1.21", "Mg 0.71 6.40 1.21", "O 0.82 8.24 1.81", "O 3.63 8.24 1.81", "Mg 2.23 3.57 1.89", "O 2.23 5.58 2.19", "O 5.20 5.84 2.39", "Mg 0.83 1.24 2.51", "Mg 3.63 1.24 2.51", "Mg 5.20 7.78 3.12", "O 3.67 3.18 3.21", "O 0.79 3.18 3.21", "Mg 2.23 7.76 3.21", "O 5.20 0.78 3.79", "Mg 3.77 5.14 3.79", "Mg 0.69 5.14 3.79", "O 2.23 0.74 3.94", "Mg 5.20 2.75 4.47", "O 0.75 7.17 4.52", "O 3.71 7.17 4.52", "Mg 2.23 2.73 4.60", "O 2.23 4.73 5.22", "O 5.20 4.71 5.22", "Mg 0.74 9.18 5.28", "Mg 3.71 9.18 5.28", "Mg 5.20 6.68 5.92", "Mg 2.23 6.67 5.93", "O 3.72 2.23 5.97", "O 0.74 2.23 5.97", "O 5.20 8.67 6.63", "Mg 3.72 4.21 6.64", "Mg 0.74 4.21 6.64", "O 2.23 8.66 6.66", "O 0.74 6.19 7.34", "O 3.72 6.19 7.34", "Mg 5.20 1.75 7.35", "Mg 2.23 1.74 7.36", "O 2.23 3.72 8.04", "Mg 3.71 8.17 8.05", "Mg 0.74 8.17 8.05", "O 5.20 3.72 8.05", "Mg -0.74 5.69 8.74", "Mg 2.23 5.69 8.74", "O 3.72 1.24 8.75", "O 0.74 1.24 8.76", "O -0.74 7.68 9.44", "O 2.23 7.68 9.44", "Mg 3.72 3.22 9.45", "Mg 0.74 3.22 9.45", "O 0.74 5.20 10.15", "Mg -0.74 9.67 10.15", "O 3.72 5.20 10.15", "Mg 2.23 9.67 10.15", "Mg 3.72 7.18 10.83", "Mg 0.74 7.17 10.85", "O 2.23 2.73 10.86", "O -0.74 2.73 10.86", "O 3.72 9.17 11.54", "Mg 2.23 4.71 11.56", "Mg -0.74 4.71 11.56", "O 0.74 9.17 11.57", "O -0.74 6.69 12.22", "O 2.22 6.69 12.23", "Mg 3.72 2.25 12.27", "Mg 0.74 2.24 12.27", "Mg -0.74 8.66 12.92", "Mg 2.23 8.66 12.92", "O 0.74 4.21 12.97", "O 3.72 4.19 12.98", "Mg 3.72 6.19 13.59", "O 2.24 1.74 13.67", "O -0.75 1.74 13.67", "Mg 0.74 6.17 13.73", "O 3.72 8.18 14.26", "Mg -0.69 3.78 14.40", "Mg 2.18 3.78 14.40", "O 0.74 8.14 14.41", "Mg 3.72 10.08 14.98", "O -0.79 5.73 14.99", "O 2.28 5.73 14.99", "Mg 0.74 10.06 15.07", "Mg -0.83 7.67 15.69", "Mg 2.32 7.67 15.69", "O 0.74 3.08 15.81", "O 3.72 3.34 16.01", "Mg 3.72 5.34 16.30", "O 2.31 9.60 16.38", "O -0.82 9.60 16.38", "Mg 2.20 2.51 16.98", "Mg -0.71 2.51 16.98", "O 3.72 7.12 17.01", "Mg 3.72 8.96 17.93", "O 2.16 2.45 18.90", "O -0.67 2.45 18.90", "Mg 3.72 6.70 19.06", "O 2.24 5.25 19.07", "O -0.75 5.25 19.08", "O 2.19 8.21 19.10", "O -0.70 8.21 19.10", "Mg 0.74 9.66 19.10", "Mg 0.74 6.77 19.17", "Mg 0.74 3.90 19.23", "Mg 3.72 3.79 19.25", "Mg -0.79 8.29 21.16", "Mg 2.28 8.29 21.16", "O 0.74 9.77 21.16", "O 3.72 6.75 21.21", "Mg 2.26 2.26 21.21", "Mg -0.77 2.26 21.21", "O 0.74 6.75 21.22", "O 3.72 3.77 21.22", "O 0.74 3.79 21.22", "Mg -0.75 5.30 21.25", "Mg 2.23 5.30 21.25", "O 3.72 9.76 21.31", "Mg 0.74 6.78 23.31", "O -0.74 8.25 23.32", "O 2.22 8.25 23.32", "Mg 0.74 9.73 23.32", "O -0.75 5.28 23.32", "O 2.23 5.28 23.32", "Mg 3.72 6.78 23.32", "Mg 0.74 3.78 23.33", "O 2.22 2.31 23.33", "O -0.73 2.31 23.33", "Mg 3.72 9.74 23.33", "Mg 3.72 3.78 23.34", "O 3.72 6.77 25.42", "Mg 2.23 8.25 25.42", "Mg 2.23 5.28 25.42", "O 0.74 6.76 25.42", "Mg -0.74 8.25 25.42", "Mg -0.74 5.28 25.42", "O 0.74 9.74 25.43", "O 3.72 9.74 25.43", "O 3.72 3.79 25.43", "Mg 2.23 2.31 25.43", "Mg -0.74 2.31 25.43", "O 0.74 3.80 25.43", "O 2.23 8.25 27.52", "Mg -2.23 9.74 27.52", "O 2.23 11.23 27.53", "Mg 0.75 9.74 27.52", "O -0.74 11.23 27.52", "O -0.74 8.25 27.52", "Mg 0.74 6.76 27.53", "Mg -2.23 6.77 27.53", "O 2.23 5.28 27.53", "Mg 0.75 3.80 27.53", "Mg -2.23 3.79 27.53", "O -0.74 5.28 27.53", "Mg -0.74 8.26 29.61", "Mg -0.74 11.23 29.62", "O 0.75 9.73 29.62", "O -2.24 9.73 29.62", "Mg 2.23 8.26 29.62", "Mg -0.74 5.27 29.63", "O 0.74 6.77 29.63", "O -2.23 6.77 29.63", "Mg 2.23 11.23 29.63", "O 0.75 3.80 29.63", "O -2.24 3.80 29.63", "Mg 2.23 5.26 29.64", "O -0.74 11.20 31.64", "Mg -2.23 6.75 31.70", "Mg 0.74 6.75 31.70", "O 2.23 8.26 31.73", "O -0.74 8.27 31.73", "O 2.23 5.29 31.73", "Mg -2.20 9.79 31.74", "Mg 0.72 9.79 31.74", "O -0.74 5.30 31.75", "O 2.23 11.19 31.79", "Mg -2.18 3.76 31.79", "Mg 0.69 3.76 31.79", "Mg -0.74 8.25 33.70", "Mg 2.23 8.15 33.72", "Mg 2.23 5.27 33.78", "Mg 2.23 11.30 33.85", "O -2.27 3.83 33.85", "O 0.78 3.83 33.85", "O -2.22 6.79 33.88", "O 0.73 6.79 33.88", "Mg -0.74 5.34 33.89", "O -2.30 9.60 34.05", "O 0.82 9.60 34.05"]}, "run_times": ["search for the boundary's low forms, on the learned potential NEP89 (in LAMMPS) and the learned potential PET-MAD, 4 runs: 922 to 1,216 s each on 16 vCPUs (Intel Xeon).", "r²SCAN relaxation of the bulk, in our DFT code (2 atoms): 5 s on 16 vCPUs (AMD EPYC).", "r²SCAN relaxation of one form of the boundary, with single points of it and of the perfect crystal, in our DFT code, 4 runs (92 to 188 atoms): 61 to 232 s each on 16 vCPUs (AMD EPYC, AMD EPYC 9755, AMD EPYC 9R45, Intel Xeon 6975P-C).", "r²SCAN single points of the bicrystal and the perfect crystal, in our DFT code, 3 runs (94 to 188 atoms): 13 to 19 s each on one H100.", "search for the weakest cut, on the learned potential PET-MAD (188 atoms): 173 s on 16 vCPUs (AMD EPYC).", "r²SCAN relaxation and single point of the cleaved cell, in our DFT code, 2 runs (40 to 188 atoms): 14 to 24 s each on one H100.", "HSE06 relaxation of the bulk, in our DFT code (2 atoms): 25 s on 16 vCPUs (AMD EPYC).", "HSE06 single points of the bicrystal and the perfect crystal, in our DFT code (188 atoms): 96 s on one H100.", "HSE06 single point of the cleaved cell, in our DFT code (188 atoms): 82 s on one H100.", "PBEsol relaxation of the bulk, in our DFT code (2 atoms): 5 s on 16 vCPUs (AMD EPYC).", "PBEsol single points of the bicrystal and the perfect crystal, in our DFT code (188 atoms): 15 s on one H100.", "PBEsol single point of the cleaved cell, in our DFT code (188 atoms): 16 s on one H100.", "search for the perfect crystal's weakest flat cut, on the learned potential PET-MAD (40 atoms): 33 s on 8 vCPUs (AMD EPYC).", "r²SCAN relaxation and single point of the cleaved cell, in our DFT code (14 atoms): 14 s on 8 vCPUs (AMD EPYC)."]}